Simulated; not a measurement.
{"formula": "La6MnBi2", "space_group": "P-62m", "property": "magnetocrystalline anisotropy and orbital moments", "method": {"name": "r²SCAN with spin–orbit coupling, in the projected form, by second variation, summed by tetrahedra", "program": "dft", "known_error": "On 20 ferromagnetic metals in our tests, given their measured structures and orders, it had the measured easy direction for 16 and the anisotropy constant within a factor of two for 10, but another order can reverse its sign. r²SCAN has no unique form for spins that can tilt. On 60 random magnets with small cells, in the DFT code but with smearing, older PAW data and coarser k-meshes, the spin–orbit part in its multicollinear form, which we trust less, differed from the projected form's by a median of 21%, and had the other sign for 6. In the projected form, second variation came within 10% of self-consistent runs for 56 of the 58 of those that had both."}, "notes": ["With so heavy an element, second variation can be a third off a self-consistent result.", "The anisotropy is for 0 K, and includes the dipolar energy. We haven't tested the orbital moments against measurements.", "An element's sites are numbered as they come in the structure.", "The remaining notes are on the crystal's structure and ground state.", "r²SCAN+rVV10 can give a metal moments that are too large, or that the real one lacks, and can choose the wrong order."], "structure": {"cell": {"a": 8.745, "c": 4.593}, "sites": [["La", "3f", 0.4104, 0, 0], ["La", "3g", 0.7602, 0, 0.5], ["Mn", "1a", 0, 0, 0], ["Bi", "2d", "1/3", "2/3", 0.5]], "relaxed_in": "r²SCAN+rVV10", "starting_structure": "a calculated one from the Alexandria database"}, "values": {"anisotropy_constant_MJ_per_m3": 0.24, "anisotropy_energy_meV_per_magnetic_atom": 0.45, "easy_axis": "c", "direction_is_clear_of_the_k_point_error": true, "spin_magnetisation_T": 0.05, "orbital_moments_μB": {"spins along c": {"La1": -0.04, "La2": -0.01, "Mn": -0.012}, "spins along a": {"La1": -0.026, "La2": -0.017, "Mn": -0.013}}}, "ground_state": {"method": "r²SCAN+rVV10", "program": "dft", "energy_above_hull_meV_per_atom": 24, "magnetic_order": "ferrimagnetic"}, "notes_on_the_results": {"notes": ["Spin–orbit coupling is added to the collinear state by second variation. In r²SCAN the spin moments within atomic spheres are La1 0.43, La2 0.34, Mn −4.10 μB. The magnetic atoms are taken to be those of Mn.", "The easy axis is c. Spins at right angles to it, along a, cost 0.45 meV per magnetic atom more, so K = 0.237 MJ/m³, to within about 0.058 from the k-points and how they are summed.", "In meV per magnetic atom, the energy along a less that along c is made of +0.224 from spin–orbit coupling in second variation with smearing, +0.221 from removing the smearing and +0.005 from the dipolar fields between the atoms (without a sample's shape). Half the change in each element's spin–orbit energy is La +0.055, Mn −0.046, Bi +0.133. That splits what two elements cause together equally between them, and would add up to the first part if second order were exact. Here the shares add up to +0.142, which is far from it, so they are at best a rough guide to which element causes the anisotropy.", "Orbital moments are means over a site's atoms, projected on orthogonalised (Löwdin) atomic orbitals, in second variation, and positive where parallel to the atom's spin.", "The anisotropy field 2|K|/M would be 11.1 T and the hardness 10.19, but no field, magnetic hardness or energy product is given as a value where μ₀M is under 0.2 T.", "The dipolar part is summed over the spin density of the run without spin–orbit coupling. It leaves out each atom's field on itself, taking an atom to be all the points that lie nearest to it. With touching spheres as the atoms, it would be +0.00 meV per magnetic atom, in place of +0.01.", "In its projected form, r²SCAN sees the spin density only along the direction that is being tested, so a tilt of the spins away from that direction has no exchange field.", "The finest k-mesh has 1,600 points. The directions' energies are summed on it by tetrahedra, which have no smearing but converge more slowly with the k-mesh. The density, the spin and orbital moments and the elements' shares have a Gaussian smearing of 0.1 eV. The PAW data and the cutoff, of 528 eV, are the defaults of the DFT code."]}, "run_times": {"this_property": ["r²SCAN single point (9 atoms, 200 k-points, spin-polarised): 72 s on 4 vCPUs (Intel Xeon).", "NumPy and SciPy, dipolar sum over the spin density: 9 s on 4 vCPUs (Intel Xeon).", "r²SCAN single point with force-theorem magnetic anisotropy, continued from the converged state (9 atoms, 200 k-points, 1,600-point k-mesh for the non-self-consistent bands, spin-polarised): 6.1 min on 4 vCPUs (Intel Xeon).", "Together these used 30 vCPU-minutes."]}}